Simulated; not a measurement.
{"series": "CO* → C* + O* on Mo₃Si(110)", "what_changes": "the layer that covers the face", "about": "These values are gathered from the members' own records, and the series may have further members that aren't given here. A pair of members is compared in the methods that have both. The methods disagree on it if two put it in opposite orders, each by more than any stated margin, and it's otherwise too close to tell if one is within that margin. Signs are counted likewise. A percentage is null where the mean size is within the margin. Agreement between methods doesn't show that they're right.", "quantities": [{"quantity": "the top above the free molecule, in eV", "methods_and_checks": ["Plane-wave PAW DFT. rev-vdW-DF2 made the structures and vibrations, from starts that learned potentials proposed, and r²SCAN+rVV10, optB88-vdW and RPBE are single points on those structures. optB88-vdW is close kin to rev-vdW-DF2, so their agreement shows little. RPBE has no dispersion, so it binds large fragments too weakly, to the slab and to each other. A star marks what is adsorbed. Energies are electronic, with no zero-point energy unless they say so. PET-MAD ran with D3 dispersion. A covered cell keeps its whole layer, and no barrier to getting through that is counted. Against 15 barriers of small molecules on Ru, Rh, Ir and NiAl, derived from measurements (three are those of functionals that match molecular beams, one of them RPBE), the mean absolute error was 0.41 eV (46% of the mean size) in rev-vdW-DF2, 0.50 (55%) in r²SCAN+rVV10, 0.35 (39%) in optB88-vdW and 0.16 (18%) in RPBE. On average rev-vdW-DF2 put the 7 from the gas 0.56 eV (77%) too low, the 5 splittings on the surface 0.29 eV (31%) too low and the 3 recombinations 0.28 eV (22%) too high. In rev-vdW-DF2, 29 differences between them of over 0.2 eV (0.87 on average) were 58% off, and 86% had the right sign. So rev-vdW-DF2 missed our pass mark (0.2 eV and 25%, with differences under 50% off and 85% right in sign). RPBE met it. Trends between faces are barely tested. No measured case had a halogen, a precursor or a large ligand, or was on Mo or a silicide. That check is of clean faces. Among spectators only two values were checked, water's binding among O on Ru and CO's barrier to burning among O on Rh (with 0.44 of a layer, against the measured 0.5), and the mean absolute error was 0.18 eV (20% of the mean size) in rev-vdW-DF2, 0.33 (37%) in r²SCAN+rVV10, 0.18 (21%) in optB88-vdW and 0.27 (30%) in RPBE. These are too few for a pass."], "members": [{"member": "none", "rev-vdW-DF2": 0.32, "r²SCAN+rVV10": 0.37, "optB88-vdW": 0.38, "RPBE": 1.02}, {"member": "CO*, 4 in the cell, or 3.0 a nm²", "note": "Its own record lists doubts.", "rev-vdW-DF2": 0.19, "r²SCAN+rVV10": 0.22, "optB88-vdW": 0.26, "RPBE": 0.83}], "agreement": {"margin": 0.05, "all methods but RPBE": {"on_each_member's_sign": {"agree": 2, "disagree": 0}, "on_each_pair's_order": {"agree": 1, "disagree": 0}}, "all methods": {"on_each_member's_sign": {"agree": 2, "disagree": 0}, "on_each_pair's_order": {"agree": 1, "disagree": 0}}, "r²SCAN+rVV10 against rev-vdW-DF2": {"on_each_member's_sign": {"agree": 2, "disagree": 0}, "on_each_pair's_order": {"agree": 1, "disagree": 0}, "mean_difference": 0.04, "mean_absolute_difference_as_percent_of_the_mean_size": 15.7, "mean_absolute_difference_in_changes_between_members_as_percent_of_their_mean_size": 15.4}, "optB88-vdW against rev-vdW-DF2": {"on_each_member's_sign": {"agree": 2, "disagree": 0}, "on_each_pair's_order": {"agree": 1, "disagree": 0}, "mean_difference": 0.065, "mean_absolute_difference_as_percent_of_the_mean_size": 25.5, "mean_absolute_difference_in_changes_between_members_as_percent_of_their_mean_size": 7.7}, "RPBE against rev-vdW-DF2": {"on_each_member's_sign": {"agree": 2, "disagree": 0}, "on_each_pair's_order": {"agree": 1, "disagree": 0}, "mean_difference": 0.67, "mean_absolute_difference_as_percent_of_the_mean_size": 262.7, "mean_absolute_difference_in_changes_between_members_as_percent_of_their_mean_size": 46.2}}}]}